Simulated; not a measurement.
{"formula": "TlPO4", "space_group": "Cmcm", "property": "elastic stiffness", "method": {"name": "r²SCAN, from the stresses under strains of about 1% with the atoms relaxed, at 0 K", "program": "dft", "known_error": "In our tests of r²SCAN on semiconductors and insulators without moments, the bulk modulus was typically 6% from the measured one (167 crystals), and the shear modulus 4%, mostly too high (57)."}, "notes": ["The constants are the independent ones, in Voigt's notation, with x along a and y in the plane of a and b.", "The first three moduli are a polycrystal's, as Hill's means of Reuss's and Voigt's bounds, and they give the sound speeds and the Debye temperature. The hydrostatic bulk modulus is a single crystal's, in the limit of zero pressure. The minimum conductivity is Cahill's estimate of what vibrations alone would carry in the same solid fully disordered, at high temperature, and isn't the crystal's.", "An elastically stable crystal can still have unstable vibrations.", "The values leave out spin–orbit coupling.", "The remaining notes are on the crystal's structure and ground state.", "The gap in r²SCAN is typically 20 to 30% too narrow, by our tests."], "values": {"bulk_modulus_GPa": 74.7, "shear_modulus_GPa": 36.5, "young_modulus_GPa": 94.1, "poisson_ratio": 0.29, "elastically_stable": true, "elastic_constants_GPa": {"C11": 183, "C12": 48.3, "C13": 70.6, "C22": 88.2, "C23": 39.9, "C33": 129, "C44": 30.1, "C55": 47.8, "C66": 29.9}, "density_g_per_cm3": 6.31, "hydrostatic_bulk_modulus_GPa": 69.6, "bulk_modulus_bounds_GPa": [69.6, 79.8], "shear_modulus_bounds_GPa": [35.2, 37.7], "universal_anisotropy_index": 0.49, "bulk_over_shear_modulus": 2.05, "young_moduli_along_x_y_z_GPa": [135, 71.0, 96.3], "linear_compressibilities_along_x_y_z_per_TPa": [1.57, 8.56, 4.23], "longitudinal_sound_speed_km_per_s": 4.42, "transverse_sound_speed_km_per_s": 2.4, "mean_sound_speed_km_per_s": 2.68, "debye_temperature_K": 338, "minimum_lattice_thermal_conductivity_W_per_m_K": 0.92}, "structure": {"cell": {"a": 5.441, "b": 8.097, "c": 7.151}, "sites": [["Tl", "4a", 0, 0, 0], ["P", "4c", 0, 0.3546, 0.25], ["O", "8f", 0, 0.2577, 0.0673], ["O", "8g", 0.2335, 0.467, 0.25]], "relaxed_in": "r²SCAN", "starting_structure": "a measured one from the Crystallography Open Database"}, "ground_state": {"method": "r²SCAN", "program": "dft", "energy_above_hull_meV_per_atom": 0, "magnetic_order": "none"}, "run_times": {"this_property": ["r²SCAN relaxation in a fixed cell for the elastic constants, 7 runs (12 atoms, 120 k-points): from 10 s (2 steps) to 32 s (6 steps) on 4 vCPUs, summing to 2.5 min."]}}